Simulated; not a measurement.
{"formula": "PbPdNpO6", "space_group": "P-31c", "property": "magnetic ground state among collinear orders", "method": {"name": "r²SCAN", "program": "dft", "known_error": "On compounds of Ce, Yb and the actinides in our tests, it told rightly whether a magnet has a net moment or is an antiferromagnet in 29 of 41, and gave moments to 30 of 43 that have no magnetic order."}, "notes": ["The moments are spins alone, and a site's is that within a sphere whose radius is about 0.4 of its atom's shortest bond.", "The values with spin–orbit coupling rest on a further run, with no atom moved and the spins started along c. All the others leave it out. A small change in an actinide's spin doesn't show that the coupling matters little.", "A partly filled 5f shell has several states in r²SCAN, and a calculation can end in one that is up to 0.1 eV per atom above the lowest, with another gap and another ranking of the magnetic orders.", "The moments on neptunium are the spins alone, without the orbital moment, which opposes the spin and is usually as large or larger. The real moments on neptunium, and their order, may be quite different, or they may vanish.", "r²SCAN puts the filled 5f levels of neptunium too high and the empty ones too low, so the real gap may be much wider than r²SCAN's, as it was by 1.5 to 2 eV in our tests of three dioxides."], "caution": "Some of these results are doubtful; see the notes after them.", "values": {"magnetic_order": "antiferromagnetic", "kind_of_order_is_decided_in_this_method": false, "net_moment_μB_per_formula_unit": 0.0, "site_moments_μB": {"Np": [1.05, -1.05], "O": [0.04, -0.04]}, "with_spin_orbit": {"sizes_of_spin_moments_μB": {"Np": 0.96}}, "without_it_on_the_same_k_points": {"sizes_of_spin_moments_μB": {"Np": 1.05}}, "list_of_orders": [{"order": "spins opposed in 2/3 of the Np–Np pairs at 5.34 Å and 1/3 at 6.26 Å", "energy_meV_per_magnetic_atom": -0.5}, {"order": "the ground state's order (spins opposed in none of the Np–Np pairs at 5.34 Å and all at 6.26 Å)", "energy_meV_per_magnetic_atom": -0.3}, {"order": "spins opposed in 2/3 of the Np–Np pairs at 5.34 Å and half at 6.26 Å", "energy_meV_per_magnetic_atom": -0.3}, {"order": "spins opposed in none of the Np–Np pairs at 5.34 Å and half at 6.26 Å", "energy_meV_per_magnetic_atom": -0.2}, {"order": "parallel spins", "energy_meV_per_magnetic_atom": 0}]}, "structure": {"cell": {"a": 5.339, "c": 10.902}, "sites": [["Pb", "2b", 0, 0, 0], ["Pd", "2c", "1/3", "2/3", 0.25], ["Np", "2d", "2/3", "1/3", 0.25], ["O", "12i", 0.0082, 0.3663, 0.1472]], "relaxed_in": "r²SCAN", "starting_structure": "a calculated one from the Alexandria database"}, "ground_state": {"method": "r²SCAN", "program": "dft", "energy_above_hull_meV_per_atom": 45}, "notes_on_the_results": {"notes": ["By their coarse meshes of k-points, the list's energies can be several meV off.", "The lowest orders that were compared lie within 1 meV per magnetic atom of each other, so in this method the crystal would order only below about 10 K, if at all, unless other pairs of spins couple more strongly.", "The magnetic order is undecided, since the lowest states are too close to rank with confidence. One of them has a net moment of 1.0 μB per formula unit, and the values are for another. Spins are parallel out to 5.34 Å, and opposed in all of the Np–Np pairs at 6.26 Å and in all at 8.23 Å. The spins form alternating (001) layers, 5.5 Å apart.", "This is the lowest state found from seven collinear starts. The list's distances and energies, per Np, are from rougher runs with fewer k-points, on the structure relaxed from parallel spins. With the full k-points, and relaxed only where that promised a gain, this state lies 0.3 meV per Np below parallel spins. Relaxing this order promised next to no gain, so its structure is the one to which the parallel start relaxed. The order that is lowest in the list has no final run to set against this one, so the pattern of the opposed spins is in doubt. The gap depends on the order: in r²SCAN and on the same k-points, another state, with a net moment of 1.0 μB per formula unit, has a gap that is 0.08 eV narrower. The list leaves out further states, from −0.1 up."]}}